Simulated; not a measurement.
{"defect": "a vacancy of O", "place": "4.1 Å from the electrode's outer plane at interface 1, in the monoclinic HfO₂", "stack": "monoclinic HfO₂(010) between Pt(111) electrodes", "series": ["A vacancy of O (3-fold in the interior), in a stack of monoclinic HfO₂(010) between Pt(111) electrodes, by its depth"], "model": "The clean cell has 248 atoms and an area of 107 Å², with sides of 11.0 and 10.2 Å. It repeats the electrode and the oxide with no vacuum, so it's a shorted capacitor with two interfaces, whose outer planes of metal are 21.2 Å apart. The electrode is 5 atomic planes of fcc Pt(111). It's strained by +2.0% and −2.7% in the plane, to fit the oxide, which has r²SCAN's lattice. The oxide has its exact formula, with no further oxygen for the electrode. From interface 1 to 2, its planes of 8 cations have 8, 16, 16, 16, 16, 16, 16 and 8 O atoms before, between and after them. The learned potential PET-MAD annealed its faces from 2200 K, with springs that kept the electrode whole and the layers from mixing. r²SCAN took the lowest of 3 such stacks, tried 28 local disturbances on it (none of the last round lowered it by over 0.06 eV), and relaxed its atoms and period. It is one model, and a real interface has many structures.", "method": "Plane-wave PAW DFT, with waves that fade out about a cutoff of 510 eV and end at 561, a shifted 2×2×1 k-mesh and 0.2 eV of Gaussian smearing, extrapolated to none. The meta-GGA r²SCAN and the screened hybrid HSE06 each relaxed all the atoms, and the meta-GGA LAK is a single point on r²SCAN's structures. Each functional's last run had a search for lower electronic states, and a free spin unless a note says otherwise. A hybrid gives the oxide the widest gap of these, and is the least suited to the metal. The learned potential PET-MAD relaxed 8 starts at this site. r²SCAN relaxed 1 of the resulting forms and the unrelaxed site, and then the lowest with its ions moved as for a higher and a lower charge. HSE06 began from r²SCAN's lowest, from any near rival of another charge, from the unrelaxed site, and with those moves if a level lay near the Fermi level. Before r²SCAN's lowest form was chosen, another learned potential relaxed 64 distortions of the best so far, which gave no new form to try. The lattice is the clean stack's. Every formation energy includes r²SCAN's step to a 4×4×1 mesh, which is −0.01 eV. The oxide's band edges are its bulk's in the same functional, lined up by the potential at its inner atoms. The cell is neutral, so any charge on the defect comes from the electrodes, whose Fermi level sets it. Every value is for this cell's 9.4 × 10¹³ defects per cm², with no correction to a lone defect. Inside the oxide that density favours smaller charges, lowers a positive defect's levels and raises a negative one's. No value has vibrations or temperature.", "known_errors": "Against 10 measured barriers for electrons, in stacks with stoichiometric interfaces, HSE06 was 1.34 eV off on average (42% of their size), mostly too low. That failed our check, as it did no better between like cases than predicting no change. Against 8 measured barriers for electrons, in stacks with oxidised interfaces, HSE06 was 0.80 eV off on average (25% of their size), mostly too low. That failed our check, as it did no better between like cases than predicting no change. A defect's shift of the barrier had the measured sign in 9 of 9 cases in HSE06, as a median over sites, though 7 of those medians were under 0.1 eV. No formation energy or size of a shift was checked. Where this model's barriers differ from a real gate's, a defect inside the oxide can take another charge there, and its energy differs by about its charge times that. In r²SCAN, doubling the cell's area (at one k-point) lowered the formation energies of charged defects inside the oxide by 0.07 to 0.21 eV in HfO₂ (four cases, averaging 3.5% of their mean size) and by 0.4 to 0.5 eV in SiO₂ (three, 23%). It moved two in amorphous Al₂O₃ by −0.1 and +0.7 eV, the second of which had rebuilt the small cell's glass, and two at an interface by up to 0.06 eV. A harder search, from other random starts, agreed within 0.02 eV in 22 of 23 sampled cases, and lowered one O vacancy in a glass by 1.4 eV (23%). Both used only PET-MAD. Further starts from another learned potential lowered 5 of 50 cases by over 0.1 eV, by a median of 0.4 eV (19%) and up to 4.8, and the method says whether this case had those. No search annealed, so a lower form can still be missed, above all in a glass.", "notes": ["In every relaxation with HSE06 and r²SCAN the vacancy hopped or its surroundings rebonded, so those values are of what it became. The place, bonds and peaks given are the first site's, and it may now lie several Å from there.", "In r²SCAN O87 has left its site, 1.9 Å from the electrode's outer plane at interface 1, for a place 2.0 Å away and 3.7 Å from the electrode's outer plane at interface 1, in the monoclinic HfO₂. So the values are of the defect together with that rearrangement.", "With a free spin HSE06 makes a false magnet of this electrode (0.34 μB on its average atom), so its values here have no spin.", "With a free spin LAK makes a false magnet of this electrode (0.29 μB on its average atom), so its values here have no spin."], "conventions": "A formation energy exchanges atoms with O₂ molecules. Edges and peaks count from the Fermi level, and the near atoms' places from the defect, with z rising through the oxide from interface 1 to 2. The barrier runs from the Fermi level to the oxide's conduction edge, and HSE06's is for its own relaxed stack. The bands' shift fades towards a far electrode because the two are shorted. A peak is one in the density of Kohn–Sham states on the oxide's atoms near the defect, between −5 and +2.8 eV, and isn't a charge transition level. An orbital of both spins that lay wholly on those atoms would count as two states. The energy of moving this site's O atom elsewhere is the vacancy's formation energy plus that of the O in its new place, in a separate cell with r²SCAN's structure, so the two don't interact. A negative scavenging energy means that the electrode's interior would take it. An O that is added at the interface often takes another's site and pushes that one along it or into the oxide, so its energy depends on this model's structure.", "the_site_in_the_clean_stack_in_r²SCAN": [{"atom": "O99", "bonds_angstrom": ["Hf 2.00", "Hf 2.05", "Hf 2.10"], "bader_charge": -1.29}], "formation_energy_eV": {"HSE06": 2.35, "LAK": 2.53, "r²SCAN": 2.7}, "scavenging_energies_eV": {"between the electrode's inner atoms": {"HSE06": 3.51, "LAK": 3.8, "r²SCAN": 3.79}}, "moving_its_O_to_the_nearer_interface_eV": {"HSE06": 0.15, "LAK": 0.25, "r²SCAN": 0.17}, "electron_barrier_of_the_clean_interface_eV": {"HSE06": 2.65, "LAK": 2.38, "r²SCAN": 2.26}, "agreement_of_the_functionals": {"formation_energy": "the same sign in all, with a spread of 0.35 eV, or 14% of its mean size"}, "relaxed_structure": {"HSE06": {"bonds_angstrom": {"Hf116": {"O123": 2.08, "O128": 2.12, "O87": 2.16, "O103": 2.16, "O110": 2.18, "O108": 2.2, "O130": 2.22}, "Hf95": {"O83": 2.01, "O87": 2.03, "O111": 2.11, "O108": 2.15, "O104": 2.15, "Pt67": 2.83}, "Hf91": {"O81": 2.0, "O87": 2.03, "O86": 2.12, "O101": 2.21, "O110": 2.21, "O82": 2.22, "Pt68": 3.48}}, "distances_across_the_vacancy_angstrom": {"Hf95–Hf91": {"now": 3.69, "clean": 3.27}, "Hf116–Hf91": {"now": 3.31, "clean": 3.31}, "Hf116–Hf95": {"now": 3.38, "clean": 3.38}}, "new_bonds_between_host_atoms_angstrom": {"O87–Hf116": 2.16}, "broken_bonds_angstrom": {"Pt68–O87": 4.02, "Hf89–O111": 3.01}, "largest_move_of_a_host_atom_angstrom": {"within 5 Å": 2.0, "beyond": 0.2}, "near_atoms_angstrom": {"O87": [-0.08, -0.1, -0.49], "Hf116": [0.31, -1.6, 1.01], "Hf91": [1.66, 0.04, -1.53], "Hf95": [-1.98, -0.37, -1.15], "O123": [1.16, -0.06, 2.12], "O111": [-2.35, 1.06, 0.36], "O110": [2.29, -1.27, 0.14], "O108": [-1.52, -2.16, -0.06], "O101": [2.42, 1.44, 0.01], "O106": [0.05, 2.85, 0.2], "O82": [0.96, -1.99, -2.09], "O128": [-1.2, -1.76, 2.49], "Hf118": [-1.5, 2.54, 1.51], "O135": [-1.2, 1.18, 2.98], "O103": [0.85, -3.4, -0.06], "Hf117": [3.2, 0.15, 1.48], "O83": [-2.64, 1.24, -2.16], "O81": [2.56, 1.65, -2.32], "O104": [-3.87, -0.87, -0.25], "O130": [1.16, -2.94, 2.56], "O86": [3.41, -1.06, -2.04], "Pt67": [-1.62, -1.2, -3.83], "Pt68": [-0.1, 1.19, -4.29]}}, "r²SCAN": {"bonds_angstrom": {"Hf116": {"O123": 2.08, "O128": 2.11, "O87": 2.16, "O103": 2.16, "O110": 2.18, "O108": 2.21, "O130": 2.22}, "Hf95": {"O83": 2.02, "O87": 2.03, "O111": 2.1, "O104": 2.15, "O108": 2.16, "Pt67": 2.8}, "Hf91": {"O81": 2.01, "O87": 2.04, "O86": 2.11, "O101": 2.2, "O82": 2.22, "O110": 2.23, "Pt68": 3.43}}, "distances_across_the_vacancy_angstrom": {"Hf95–Hf91": {"now": 3.68, "clean": 3.27}, "Hf116–Hf91": {"now": 3.31, "clean": 3.31}, "Hf116–Hf95": {"now": 3.39, "clean": 3.38}}, "new_bonds_between_host_atoms_angstrom": {"O87–Hf116": 2.16}, "broken_bonds_angstrom": {"Pt68–O87": 3.97, "Hf89–O111": 3.05}, "largest_move_of_a_host_atom_angstrom": {"within 5 Å": 2.0, "beyond": 0.18}}}, "electrons": {"HSE06": {"oxide_edges_nearest_the_defect_in_the_clean_stack_eV": {"valence": -3.05, "conduction": 2.63}, "those_edges_as_the_layer_of_defects_shifts_them_eV": {"valence": -3.22, "conduction": 2.47}, "peaks_that_it_adds_in_that_gap": "none found", "bader_electrons_gained_by_the_electrode": 0.9, "bader_charges": {"Hf116": 2.78, "Hf95": 2.65, "Hf91": 2.67}, "their_changes_from_the_clean_stack": {"Hf116": 0.02, "Hf95": -0.04, "Hf91": -0.04}, "shift_of_the_oxide's_bands_eV_by_distance_from_that_interface": {"5 Å": -0.17, "9 Å": -0.15, "11 Å": -0.1, "14 Å": -0.07, "17 Å": -0.04}}, "LAK": {"oxide_edges_nearest_the_defect_in_the_clean_stack_eV": {"valence": -2.44, "conduction": 2.37}, "those_edges_as_the_layer_of_defects_shifts_them_eV": {"valence": -2.6, "conduction": 2.2}, "peaks_that_it_adds_in_that_gap": "none found", "bader_electrons_gained_by_the_electrode": 0.93, "bader_charges": {"Hf116": 2.78, "Hf95": 2.65, "Hf91": 2.67}, "their_changes_from_the_clean_stack": {"Hf116": 0.01, "Hf95": -0.04, "Hf91": -0.05}, "shift_of_the_oxide's_bands_eV_by_distance_from_that_interface": {"5 Å": -0.16, "9 Å": -0.14, "11 Å": -0.1, "14 Å": -0.06, "17 Å": -0.04}}, "r²SCAN": {"oxide_edges_nearest_the_defect_in_the_clean_stack_eV": {"valence": -2.34, "conduction": 2.24}, "those_edges_as_the_layer_of_defects_shifts_them_eV": {"valence": -2.5, "conduction": 2.08}, "peaks_that_it_adds_in_that_gap": "none found", "bader_electrons_gained_by_the_electrode": 0.89, "bader_charges": {"Hf116": 2.73, "Hf95": 2.6, "Hf91": 2.62}, "their_changes_from_the_clean_stack": {"Hf116": 0.01, "Hf95": -0.04, "Hf91": -0.04}, "spin_on_the_near_atoms_muB": 0.0, "shift_of_the_oxide's_bands_eV_by_distance_from_that_interface": {"5 Å": -0.16, "9 Å": -0.14, "11 Å": -0.1, "14 Å": -0.06, "17 Å": -0.04}}}, "run_times": ["search of the defect's forms with the learned potential PET-MAD, 3 runs (247 to 249 atoms): 265 to 325 s each on 16 vCPUs (AMD EPYC).", "relaxation with r²SCAN, 11 runs (248 to 249 atoms): 144 to 555 s each on 16 vCPUs (AMD EPYC, Intel Xeon).", "single point with r²SCAN, 8 runs (247 to 249 atoms): 288 to 1,028 s each on 32 vCPUs (AMD EPYC, Intel Xeon).", "relaxation with r²SCAN, 3 runs (247 atoms): 409 to 1,403 s each on 32 vCPUs (AMD EPYC, Intel Xeon).", "relaxations with a learned potential, and not DFT, 3 runs (247 to 249 atoms): 12 s each on one shared H100.", "single point with HSE06, 6 runs (247 to 249 atoms): 93 to 614 s each on one H200.", "relaxation with HSE06, 3 runs (247 to 248 atoms): 36 to 68 s each on one H200.", "single point with LAK (248 atoms): 2,996 s on 32 vCPUs (AMD EPYC).", "single point with LAK, 4 runs (247 to 249 atoms): 588 to 831 s each on 16 vCPUs (AMD EPYC).", "survey of an interstitial's places with the learned potential PET-MAD, 2 runs (249 atoms): 118 to 152 s each on 16 vCPUs (AMD EPYC).", "single point with PBEsol, 3 runs (248 to 249 atoms): 451 to 651 s each on 32 vCPUs (AMD EPYC)."]}